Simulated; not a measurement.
{"material": "amorphous SnO₂ on 4H-SiC", "family": "amorphous insulators on GaN and silicon carbide", "design": {"channel": "4H-SiC", "host": "Sn", "guest": null, "share": 0.4, "nitrogen": 0}, "what": "one periodic stack of amorphous SnO₂ and 4H-SiC(0001), with two interfaces", "formula": "Sn34C120H24O80Si120", "method": "Quenched from the melt with the learned potential PET-MAD, and partly relaxed in r²SCAN with the channel's inner planes held. The barriers use this stack's line-up, HSE06 edges for the channel, and dielectric-dependent PBE0 edges for the vibrating glass. The channel is two mirrored halves, whose backs are capped with hydrogen and face each other across a gap.", "check_against_measurements": {"summary": "Barriers for holes were compared with 18 photoemission values from three groups, mostly of simple oxides on GaN. A change of insulator within one group's values was 0.63 eV off, against 1.03 eV for predicting no change, but among the metal oxides alone it was hardly better than predicting no change. Barriers for electrons failed the same check (1.6 eV off, no better than no change), and oxynitrides, the interface's own dipole and the other properties are unchecked.", "properties": {"barrier for holes": {"bar": "missed, with an error in a change of 0.63 eV, where 0.5 was allowed and predicting no change gives 1.03", "least_change_taken_as_resolved": "0.65 eV"}}, "failed": {"barrier for electrons": "an error in a change of 1.63 eV, against a bar of 0.50 and 1.60 for predicting no change"}}, "known_limit": "Against 12 measured cases on GaN and SiC, ten of this method's conduction edges were within about 0.8 eV, as often high as low. MgO's was about 3 eV too low, and that of an oxide of Al and Ti 1.5 eV too high. So a change in the barrier for electrons between insulators was no better than predicting none.", "caveats": ["By our own rule, a cell is partly crystallised if its cations' strongest Bragg peak is over half a perfect crystal's. Glassy ones have 0.15 to 0.4 of it, and some lie between.", "The hybrid's gaps of these glasses can miss those of real films by about 2 eV either way. Silica's is 9.9 eV against a measured 8.9 (Afanas'ev and Stesmans, 2000), and MgO's barriers on GaN are 2.3 eV for holes and 0.1 for electrons, against a measured 1.2 and 2.8 (Supardan and colleagues, 2019)."], "quench_ps": 13.8, "partly_crystallised": false, "strongest_bragg_peak_of_the_cations": 0.394, "barriers_ev": {"electrons": -2.34, "holes": 2.092}, "r2scan_gap_at_one_k_point_ev": 0.85, "largest_force_left_ev_angstrom": 1.239, "structure_from_learned_potential": {"lattice_angstrom": [[9.228, 5.328, 0.0], [-9.228, 5.328, 0.0], [0.0, 0.0, 44.874]], "sites_fractional": [["Si", 0.0011, 0.5047, 0.6117], ["Si", 0.1679, 0.8362, 0.61], ["Si", 0.0038, 0.0058, 0.6126], ["Si", 0.1669, 0.3366, 0.6101], ["Si", 0.3326, 0.6682, 0.6109], ["Si", 0.3321, 0.1704, 0.6119], ["Si", 0.4994, 0.5041, 0.6109], ["Si", 0.6673, 0.8364, 0.6124], ["Si", 0.5021, 0.0045, 0.6121], ["Si", 0.6671, 0.3393, 0.6106], ["Si", 0.8371, 0.6716, 0.6112], ["Si", 0.8333, 0.1731, 0.6119], ["C", 0.1664, 0.6685, 0.5965], ["C", 0.3357, 0.0041, 0.5974], ["C", 0.167, 0.1707, 0.5966], ["C", 0.3324, 0.5021, 0.5961], ["C", 0.5009, 0.8368, 0.5977], ["C", 0.4999, 0.3366, 0.5971], ["C", 0.6687, 0.6709, 0.5974], ["C", 0.8344, 0.0046, 0.5985], ["C", 0.6669, 0.1709, 0.5971], ["C", 0.835, 0.5037, 0.5968], ["C", 0.0017, 0.8386, 0.5969], ["C", 0.0003, 0.3372, 0.5973], ["Si", 0.1663, 0.6666, 0.5548], ["Si", 0.3341, 0.0009, 0.5552], ["Si", 0.1666, 0.1672, 0.5549], ["Si", 0.333, 0.5001, 0.5546], ["Si", 0.5002, 0.834, 0.5553], ["Si", 0.4997, 0.3337, 0.555], ["Si", 0.6671, 0.6676, 0.5552], ["Si", 0.8335, 0.0008, 0.5557], ["Si", 0.6665, 0.1671, 0.555], ["Si", 0.8337, 0.5007, 0.5549], ["Si", 0.0, 0.8345, 0.555], ["Si", 0.9999, 0.3339, 0.555], ["C", 0.1667, 0.5, 0.5407], ["C", 0.3333, 0.8333, 0.5407], ["C", 0.1667, 1.0, 0.5407], ["C", 0.3333, 0.3333, 0.5407], ["C", 0.5, 0.6667, 0.5407], ["C", 0.5, 0.1667, 0.5407], ["C", 0.6667, 0.5, 0.5407], ["C", 0.8333, 0.8333, 0.5407], ["C", 0.6667, 1.0, 0.5407], ["C", 0.8333, 0.3333, 0.5407], ["C", 0.0, 0.6667, 0.5407], ["C", 0.0, 0.1667, 0.5407], ["Si", 0.1667, 0.5, 0.4985], ["Si", 0.3333, 0.8333, 0.4985], ["Si", 0.1667, 1.0, 0.4985], ["Si", 0.3333, 0.3333, 0.4985], ["Si", 0.5, 0.6667, 0.4985], ["Si", 0.5, 0.1667, 0.4985], ["Si", 0.6667, 0.5, 0.4985], ["Si", 0.8333, 0.8333, 0.4985], ["Si", 0.6667, 1.0, 0.4985], ["Si", 0.8333, 0.3333, 0.4985], ["Si", 0.0, 0.6667, 0.4985], ["Si", 0.0, 0.1667, 0.4985], ["C", 0.1667, 0.6667, 0.4844], ["C", 0.3333, 0.0, 0.4844], ["C", 0.1667, 0.1667, 0.4844], ["C", 0.3333, 0.5, 0.4844], ["C", 0.5, 0.8333, 0.4844], ["C", 0.5, 0.3333, 0.4844], ["C", 0.6667, 0.6667, 0.4844], ["C", 0.8333, 0.0, 0.4844], ["C", 0.6667, 0.1667, 0.4844], ["C", 0.8333, 0.5, 0.4844], ["C", 0.0, 0.8333, 0.4844], ["C", 0.0, 0.3333, 0.4844], ["Si", 0.1667, 0.6667, 0.4424], ["Si", 0.3333, 0.0, 0.4424], ["Si", 0.1667, 0.1667, 0.4424], ["Si", 0.3333, 0.5, 0.4424], ["Si", 0.5, 0.8333, 0.4424], ["Si", 0.5, 0.3333, 0.4424], ["Si", 0.6667, 0.6667, 0.4424], ["Si", 0.8333, 0.0, 0.4424], ["Si", 0.6667, 0.1667, 0.4424], ["Si", 0.8333, 0.5, 0.4424], ["Si", 0.0, 0.8333, 0.4424], ["Si", 0.0, 0.3333, 0.4424], ["C", 1.0, 0.5, 0.4285], ["C", 0.1667, 0.8333, 0.4285], ["C", 0.0, 0.0, 0.4285], ["C", 0.1667, 0.3333, 0.4285], ["C", 0.3333, 0.6667, 0.4285], ["C", 0.3333, 0.1667, 0.4285], ["C", 0.5, 0.5, 0.4285], ["C", 0.6667, 0.8333, 0.4285], ["C", 0.5, 1.0, 0.4285], ["C", 0.6667, 0.3333, 0.4285], ["C", 0.8333, 0.6667, 0.4285], ["C", 0.8333, 0.1667, 0.4285], ["Si", 1.0, 0.5, 0.3863], ["Si", 0.1667, 0.8333, 0.3863], ["Si", 0.0, 0.0, 0.3863], ["Si", 0.1667, 0.3333, 0.3863], ["Si", 0.3333, 0.6667, 0.3863], ["Si", 0.3333, 0.1667, 0.3863], ["Si", 0.5, 0.5, 0.3863], ["Si", 0.6667, 0.8333, 0.3863], ["Si", 0.5, 1.0, 0.3863], ["Si", 0.6667, 0.3333, 0.3863], ["Si", 0.8333, 0.6667, 0.3863], ["Si", 0.8333, 0.1667, 0.3863], ["C", 0.1667, 0.6667, 0.3722], ["C", 0.3333, 0.0, 0.3722], ["C", 0.1667, 0.1667, 0.3722], ["C", 0.3333, 0.5, 0.3722], ["C", 0.5, 0.8333, 0.3722], ["C", 0.5, 0.3333, 0.3722], ["C", 0.6667, 0.6667, 0.3722], ["C", 0.8333, 0.0, 0.3722], ["C", 0.6667, 0.1667, 0.3722], ["C", 0.8333, 0.5, 0.3722], ["C", 0.0, 0.8333, 0.3722], ["C", 0.0, 0.3333, 0.3722], ["H", 0.1667, 0.6667, 0.3484], ["H", 0.3333, 0.0, 0.3484], ["H", 0.1667, 0.1667, 0.3484], ["H", 0.3333, 0.5, 0.3484], ["H", 0.5, 0.8333, 0.3484], ["H", 0.5, 0.3333, 0.3484], ["H", 0.6667, 0.6667, 0.3484], ["H", 0.8333, 0.0, 0.3484], ["H", 0.6667, 0.1667, 0.3484], ["H", 0.8333, 0.5, 0.3484], ["H", 0.0, 0.8333, 0.3484], ["H", 0.0, 0.3333, 0.3484], ["Si", 0.9955, 0.4981, 0.0005], ["Si", 0.164, 0.8318, 0.9995], ["Si", 0.9971, 0.994, 0.9987], ["Si", 0.1655, 0.3328, 0.0004], ["Si", 0.3299, 0.6641, 0.0], ["Si", 0.3312, 0.1651, 0.9994], ["Si", 0.4948, 0.4961, 0.9986], ["Si", 0.6628, 0.8298, 0.9988], ["Si", 0.4997, 0.9962, 0.9989], ["Si", 0.6636, 0.3308, 0.9995], ["Si", 0.8296, 0.6651, 0.9993], ["Si", 0.8273, 0.1646, 0.9986], ["C", 0.163, 0.6646, 0.0139], ["C", 0.3331, 0.9991, 0.0131], ["C", 0.163, 0.1634, 0.0132], ["C", 0.3309, 0.498, 0.0145], ["C", 0.4982, 0.8301, 0.0137], ["C", 0.4971, 0.3313, 0.0134], ["C", 0.662, 0.6639, 0.0132], ["C", 0.8311, 0.9981, 0.0123], ["C", 0.6637, 0.1645, 0.0141], ["C", 0.8302, 0.4988, 0.0138], ["C", 0.997, 0.8308, 0.0142], ["C", 0.9966, 0.3306, 0.0134], ["Si", 0.1659, 0.6663, 0.0559], ["Si", 0.3337, 0.0002, 0.0555], ["Si", 0.1658, 0.1658, 0.0557], ["Si", 0.3333, 0.4999, 0.056], ["Si", 0.5, 0.8328, 0.0557], ["Si", 0.4994, 0.3329, 0.0556], ["Si", 0.6656, 0.6662, 0.0555], ["Si", 0.833, 0.9997, 0.0552], ["Si", 0.666, 0.1662, 0.0557], ["Si", 0.8329, 0.5, 0.0558], ["Si", 0.9994, 0.8329, 0.0558], ["Si", 0.9992, 0.3326, 0.0558], ["C", 0.1667, 0.5, 0.07], ["C", 0.3333, 0.8333, 0.07], ["C", 0.1667, 1.0, 0.07], ["C", 0.3333, 0.3333, 0.07], ["C", 0.5, 0.6667, 0.07], ["C", 0.5, 0.1667, 0.07], ["C", 0.6667, 0.5, 0.07], ["C", 0.8333, 0.8333, 0.07], ["C", 0.6667, 1.0, 0.07], ["C", 0.8333, 0.3333, 0.07], ["C", 0.0, 0.6667, 0.07], ["C", 0.0, 0.1667, 0.07], ["Si", 0.1667, 0.5, 0.1122], ["Si", 0.3333, 0.8333, 0.1122], ["Si", 0.1667, 1.0, 0.1122], ["Si", 0.3333, 0.3333, 0.1122], ["Si", 0.5, 0.6667, 0.1122], ["Si", 0.5, 0.1667, 0.1122], ["Si", 0.6667, 0.5, 0.1122], ["Si", 0.8333, 0.8333, 0.1122], ["Si", 0.6667, 1.0, 0.1122], ["Si", 0.8333, 0.3333, 0.1122], ["Si", 0.0, 0.6667, 0.1122], ["Si", 0.0, 0.1667, 0.1122], ["C", 0.1667, 0.6667, 0.1263], ["C", 0.3333, 0.0, 0.1263], ["C", 0.1667, 0.1667, 0.1263], ["C", 0.3333, 0.5, 0.1263], ["C", 0.5, 0.8333, 0.1263], ["C", 0.5, 0.3333, 0.1263], ["C", 0.6667, 0.6667, 0.1263], ["C", 0.8333, 0.0, 0.1263], ["C", 0.6667, 0.1667, 0.1263], ["C", 0.8333, 0.5, 0.1263], ["C", 0.0, 0.8333, 0.1263], ["C", 0.0, 0.3333, 0.1263], ["Si", 0.1667, 0.6667, 0.1683], ["Si", 0.3333, 0.0, 0.1683], ["Si", 0.1667, 0.1667, 0.1683], ["Si", 0.3333, 0.5, 0.1683], ["Si", 0.5, 0.8333, 0.1683], ["Si", 0.5, 0.3333, 0.1683], ["Si", 0.6667, 0.6667, 0.1683], ["Si", 0.8333, 0.0, 0.1683], ["Si", 0.6667, 0.1667, 0.1683], ["Si", 0.8333, 0.5, 0.1683], ["Si", 0.0, 0.8333, 0.1683], ["Si", 0.0, 0.3333, 0.1683], ["C", 1.0, 0.5, 0.1822], ["C", 0.1667, 0.8333, 0.1822], ["C", 0.0, 0.0, 0.1822], ["C", 0.1667, 0.3333, 0.1822], ["C", 0.3333, 0.6667, 0.1822], ["C", 0.3333, 0.1667, 0.1822], ["C", 0.5, 0.5, 0.1822], ["C", 0.6667, 0.8333, 0.1822], ["C", 0.5, 1.0, 0.1822], ["C", 0.6667, 0.3333, 0.1822], ["C", 0.8333, 0.6667, 0.1822], ["C", 0.8333, 0.1667, 0.1822], ["Si", 1.0, 0.5, 0.2244], ["Si", 0.1667, 0.8333, 0.2244], ["Si", 0.0, 0.0, 0.2244], ["Si", 0.1667, 0.3333, 0.2244], ["Si", 0.3333, 0.6667, 0.2244], ["Si", 0.3333, 0.1667, 0.2244], ["Si", 0.5, 0.5, 0.2244], ["Si", 0.6667, 0.8333, 0.2244], ["Si", 0.5, 1.0, 0.2244], ["Si", 0.6667, 0.3333, 0.2244], ["Si", 0.8333, 0.6667, 0.2244], ["Si", 0.8333, 0.1667, 0.2244], ["C", 0.1667, 0.6667, 0.2385], ["C", 0.3333, 0.0, 0.2385], ["C", 0.1667, 0.1667, 0.2385], ["C", 0.3333, 0.5, 0.2385], ["C", 0.5, 0.8333, 0.2385], ["C", 0.5, 0.3333, 0.2385], ["C", 0.6667, 0.6667, 0.2385], ["C", 0.8333, 0.0, 0.2385], ["C", 0.6667, 0.1667, 0.2385], ["C", 0.8333, 0.5, 0.2385], ["C", 0.0, 0.8333, 0.2385], ["C", 0.0, 0.3333, 0.2385], ["H", 0.1667, 0.6667, 0.2623], ["H", 0.3333, 0.0, 0.2623], ["H", 0.1667, 0.1667, 0.2623], ["H", 0.3333, 0.5, 0.2623], ["H", 0.5, 0.8333, 0.2623], ["H", 0.5, 0.3333, 0.2623], ["H", 0.6667, 0.6667, 0.2623], ["H", 0.8333, 0.0, 0.2623], ["H", 0.6667, 0.1667, 0.2623], ["H", 0.8333, 0.5, 0.2623], ["H", 0.0, 0.8333, 0.2623], ["H", 0.0, 0.3333, 0.2623], ["Sn", 0.0077, 0.6621, 0.8844], ["O", 0.8525, 0.6766, 0.6472], ["O", 0.6091, 0.6174, 0.7986], ["O", 0.169, 0.8288, 0.6457], ["O", 0.2157, 0.9121, 0.7635], ["Sn", 0.8711, 0.084, 0.7361], ["Sn", 0.6088, 0.7609, 0.864], ["O", 0.8223, 0.6659, 0.9633], ["O", 0.001, 0.8239, 0.9111], ["O", 0.0456, 0.0837, 0.7494], ["O", 0.1749, 0.3447, 0.9634], ["O", 0.5485, 0.5467, 0.8545], ["Sn", 0.21, 0.8919, 0.8208], ["O", 0.6899, 0.6845, 0.9013], ["O", 0.8446, 0.7177, 0.767], ["O", 0.3432, 0.993, 0.9146], ["Sn", 0.6589, 0.7328, 0.7591], ["O", 0.792, 0.4393, 0.8065], ["O", 0.1448, 0.0291, 0.8097], ["O", 0.7496, 0.8667, 0.722], ["O", 0.8346, 0.5976, 0.8562], ["O", 0.6599, 0.5411, 0.6975], ["O", 0.6719, 0.3484, 0.6475], ["O", 0.9898, 0.4872, 0.9632], ["O", 0.0289, 0.7176, 0.803], ["Sn", 0.5141, 0.3869, 0.7238], ["O", 0.0461, 0.1959, 0.81], ["O", 0.8144, 0.9806, 0.9148], ["O", 0.0154, 0.0568, 0.8636], ["O", 0.5494, 0.0828, 0.7615], ["O", 0.8644, 0.1794, 0.8602], ["Sn", 0.6161, 0.9591, 0.9309], ["Sn", 0.4744, 0.1452, 0.888], ["Sn", 0.3054, 0.5893, 0.7441], ["O", 0.9966, 0.6861, 0.7074], ["Sn", 0.1948, 0.2108, 0.7772], ["O", 0.3927, 0.6634, 0.842], ["Sn", 0.806, 0.3264, 0.9357], ["O", 0.2389, 0.3842, 0.8513], ["O", 0.0143, 0.4873, 0.8584], ["Sn", 0.3387, 0.3406, 0.9346], ["O", 0.5167, 0.0132, 0.6489], ["Sn", 0.8222, 0.5393, 0.6791], ["O", 0.1804, 0.4931, 0.7008], ["O", 0.3184, 0.1669, 0.9624], ["Sn", 0.8242, 0.8075, 0.9346], ["O", 0.6686, 0.8334, 0.9613], ["O", 0.7543, 0.9535, 0.7785], ["Sn", 0.8135, 0.649, 0.8127], ["Sn", 0.3719, 0.0468, 0.7358], ["Sn", 0.4048, 0.5028, 0.8169], ["O", 0.5051, 0.9865, 0.9631], ["Sn", 0.0388, 0.723, 0.7566], ["O", 0.5233, 0.8275, 0.8964], ["Sn", 0.7289, 0.2865, 0.7708], ["O", 0.6883, 0.0592, 0.7026], ["O", 0.0006, 0.1771, 0.6967], ["O", 0.3598, 0.222, 0.7508], ["O", 0.1653, 0.6347, 0.9052], ["O", 0.1631, 0.3396, 0.6482], ["Sn", 0.2242, 0.5488, 0.8701], ["O", 0.3563, 0.2976, 0.8104], ["Sn", 0.8647, 0.0303, 0.8261], ["O", 0.4857, 0.3321, 0.9063], ["Sn", 0.9774, 0.1585, 0.8965], ["O", 0.4769, 0.7624, 0.7677], ["Sn", 0.9982, 0.3482, 0.6777], ["O", 0.3226, 0.6606, 0.964], ["O", 0.3215, 0.0961, 0.8575], ["O", 0.6532, 0.1504, 0.911], ["O", 0.9976, 0.5032, 0.6488], ["O", 0.4877, 0.5468, 0.7428], ["Sn", 0.617, 0.8612, 0.6883], ["O", 0.3301, 0.343, 0.697], ["O", 0.666, 0.3341, 0.9635], ["O", 0.1631, 0.8347, 0.9637], ["O", 0.997, 0.9774, 0.9616], ["O", 0.5083, 0.2005, 0.7048], ["O", 0.2899, 0.4757, 0.9098], ["O", 0.1728, 0.7858, 0.8587], ["O", 0.6456, 0.9247, 0.8349], ["O", 0.1347, 0.6058, 0.7553], ["O", 0.8308, 0.1945, 0.6485], ["Sn", 0.6596, 0.4926, 0.8839], ["O", 0.4913, 0.5084, 0.6466], ["Sn", 0.643, 0.1838, 0.6756], ["O", 0.4842, 0.4868, 0.9625], ["O", 0.8127, 0.1652, 0.9621], ["Sn", 0.8206, 0.3279, 0.8414], ["O", 0.3235, 0.1708, 0.6476], ["O", 0.6797, 0.4139, 0.7498], ["O", 0.6718, 0.8367, 0.6487], ["O", 0.8113, 0.8189, 0.836], ["O", 0.1651, 0.1631, 0.9148], ["Sn", 0.1751, 0.9824, 0.9347], ["Sn", 0.2048, 0.1812, 0.8429], ["O", 0.8781, 0.2617, 0.7496], ["Sn", 0.1709, 0.1537, 0.6774], ["O", 0.8286, 0.4944, 0.9088], ["Sn", 0.1658, 0.5113, 0.9392], ["O", 0.1937, 0.0118, 0.703], ["O", 0.6401, 0.3037, 0.8631], ["O", 0.0166, 0.0164, 0.6485], ["O", 0.3548, 0.8784, 0.7105], ["O", 0.8274, 0.3619, 0.6946], ["O", 0.3287, 0.6604, 0.6468], ["O", 0.9867, 0.3326, 0.9161], ["Sn", 0.1815, 0.8306, 0.6876], ["O", 0.7361, 0.1729, 0.8076], ["Sn", 0.5629, 0.9508, 0.7941], ["Sn", 0.3481, 0.5172, 0.6734], ["O", 0.264, 0.442, 0.7788], ["O", 0.4097, 0.9467, 0.8175], ["O", 0.4488, 0.6852, 0.7022]]}, "structure_after_r2scan": {"lattice_angstrom": [[9.228, 5.328, 0.0], [-9.228, 5.328, 0.0], [0.0, 0.0, 44.874]], "sites_fractional": [["Si", 0.0013, 0.5027, 0.611], ["Si", 0.1678, 0.8346, 0.6092], ["Si", 0.005, 0.0037, 0.6124], ["Si", 0.1678, 0.3343, 0.6094], ["Si", 0.3333, 0.6672, 0.6112], ["Si", 0.3333, 0.1682, 0.6113], ["Si", 0.5017, 0.5027, 0.6105], ["Si", 0.668, 0.8344, 0.6121], ["Si", 0.5023, 0.0023, 0.6118], ["Si", 0.6679, 0.3367, 0.6104], ["Si", 0.8372, 0.6699, 0.6108], ["Si", 0.8343, 0.1699, 0.6112], ["C", 0.1674, 0.667, 0.5967], ["C", 0.3362, 0.0022, 0.5972], ["C", 0.168, 0.1689, 0.5966], ["C", 0.3338, 0.5012, 0.5965], ["C", 0.5011, 0.8348, 0.5979], ["C", 0.5011, 0.3349, 0.5971], ["C", 0.6693, 0.6695, 0.5972], ["C", 0.8352, 0.0023, 0.5985], ["C", 0.6677, 0.1687, 0.5972], ["C", 0.8352, 0.5018, 0.5968], ["C", 0.0016, 0.8369, 0.5966], ["C", 0.0011, 0.3354, 0.5972], ["Si", 0.1666, 0.6663, 0.5546], ["Si", 0.3342, 0.0006, 0.5549], ["Si", 0.1668, 0.1668, 0.5547], ["Si", 0.3333, 0.5001, 0.5546], ["Si", 0.5001, 0.8335, 0.5552], ["Si", 0.5, 0.3334, 0.5549], ["Si", 0.6673, 0.6674, 0.555], ["Si", 0.8337, 0.0002, 0.5554], ["Si", 0.6665, 0.1667, 0.5549], ["Si", 0.8337, 0.5004, 0.5547], ["Si", 0.9999, 0.8342, 0.5547], ["Si", 0.0, 0.3336, 0.5547], ["C", 0.1667, 0.5, 0.5407], ["C", 0.3333, 0.8333, 0.5407], ["C", 0.1667, 1.0, 0.5407], ["C", 0.3333, 0.3333, 0.5407], ["C", 0.5, 0.6667, 0.5407], ["C", 0.5, 0.1667, 0.5407], ["C", 0.6667, 0.5, 0.5407], ["C", 0.8333, 0.8333, 0.5407], ["C", 0.6667, 1.0, 0.5407], ["C", 0.8333, 0.3333, 0.5407], ["C", 0.0, 0.6667, 0.5407], ["C", 0.0, 0.1667, 0.5407], ["Si", 0.1667, 0.5, 0.4985], ["Si", 0.3333, 0.8333, 0.4985], ["Si", 0.1667, 1.0, 0.4985], ["Si", 0.3333, 0.3333, 0.4985], ["Si", 0.5, 0.6667, 0.4985], ["Si", 0.5, 0.1667, 0.4985], ["Si", 0.6667, 0.5, 0.4985], ["Si", 0.8333, 0.8333, 0.4985], ["Si", 0.6667, 1.0, 0.4985], ["Si", 0.8333, 0.3333, 0.4985], ["Si", 0.0, 0.6667, 0.4985], ["Si", 0.0, 0.1667, 0.4985], ["C", 0.1667, 0.6667, 0.4844], ["C", 0.3333, 0.0, 0.4844], ["C", 0.1667, 0.1667, 0.4844], ["C", 0.3333, 0.5, 0.4844], ["C", 0.5, 0.8333, 0.4844], ["C", 0.5, 0.3333, 0.4844], ["C", 0.6667, 0.6667, 0.4844], ["C", 0.8333, 0.0, 0.4844], ["C", 0.6667, 0.1667, 0.4844], ["C", 0.8333, 0.5, 0.4844], ["C", 0.0, 0.8333, 0.4844], ["C", 0.0, 0.3333, 0.4844], ["Si", 0.1667, 0.6667, 0.4424], ["Si", 0.3333, 0.0, 0.4424], ["Si", 0.1667, 0.1667, 0.4424], ["Si", 0.3333, 0.5, 0.4424], ["Si", 0.5, 0.8333, 0.4424], ["Si", 0.5, 0.3333, 0.4424], ["Si", 0.6667, 0.6667, 0.4424], ["Si", 0.8333, 0.0, 0.4424], ["Si", 0.6667, 0.1667, 0.4424], ["Si", 0.8333, 0.5, 0.4424], ["Si", 0.0, 0.8333, 0.4424], ["Si", 0.0, 0.3333, 0.4424], ["C", 1.0, 0.5, 0.4285], ["C", 0.1667, 0.8333, 0.4285], ["C", 0.0, 0.0, 0.4285], ["C", 0.1667, 0.3333, 0.4285], ["C", 0.3333, 0.6667, 0.4285], ["C", 0.3333, 0.1667, 0.4285], ["C", 0.5, 0.5, 0.4285], ["C", 0.6667, 0.8333, 0.4285], ["C", 0.5, 1.0, 0.4285], ["C", 0.6667, 0.3333, 0.4285], ["C", 0.8333, 0.6667, 0.4285], ["C", 0.8333, 0.1667, 0.4285], ["Si", 1.0, 0.5, 0.3863], ["Si", 0.1667, 0.8333, 0.3863], ["Si", 0.0, 0.0, 0.3863], ["Si", 0.1667, 0.3333, 0.3863], ["Si", 0.3333, 0.6667, 0.3863], ["Si", 0.3333, 0.1667, 0.3863], ["Si", 0.5, 0.5, 0.3863], ["Si", 0.6667, 0.8333, 0.3863], ["Si", 0.5, 1.0, 0.3863], ["Si", 0.6667, 0.3333, 0.3863], ["Si", 0.8333, 0.6667, 0.3863], ["Si", 0.8333, 0.1667, 0.3863], ["C", 0.1667, 0.6667, 0.3722], ["C", 0.3333, 0.0, 0.3722], ["C", 0.1667, 0.1667, 0.3722], ["C", 0.3333, 0.5, 0.3722], ["C", 0.5, 0.8333, 0.3722], ["C", 0.5, 0.3333, 0.3722], ["C", 0.6667, 0.6667, 0.3722], ["C", 0.8333, 0.0, 0.3722], ["C", 0.6667, 0.1667, 0.3722], ["C", 0.8333, 0.5, 0.3722], ["C", 0.0, 0.8333, 0.3722], ["C", 0.0, 0.3333, 0.3722], ["H", 0.1667, 0.6667, 0.3484], ["H", 0.3333, 0.0, 0.3484], ["H", 0.1667, 0.1667, 0.3484], ["H", 0.3333, 0.5, 0.3484], ["H", 0.5, 0.8333, 0.3484], ["H", 0.5, 0.3333, 0.3484], ["H", 0.6667, 0.6667, 0.3484], ["H", 0.8333, 0.0, 0.3484], ["H", 0.6667, 0.1667, 0.3484], ["H", 0.8333, 0.5, 0.3484], ["H", 0.0, 0.8333, 0.3484], ["H", 0.0, 0.3333, 0.3484], ["Si", 0.9992, 0.4996, 0.0006], ["Si", 0.1663, 0.8323, 0.9998], ["Si", 0.0002, 0.9953, 0.9991], ["Si", 0.1684, 0.3346, 0.0002], ["Si", 0.3336, 0.6665, 0.0004], ["Si", 0.3343, 0.1663, 0.9998], ["Si", 0.4979, 0.4974, 0.9989], ["Si", 0.6661, 0.8309, 0.9994], ["Si", 0.5022, 0.9979, 0.9992], ["Si", 0.6677, 0.3323, 0.9991], ["Si", 0.8322, 0.6661, 0.9993], ["Si", 0.8302, 0.1653, 0.9989], ["C", 0.1657, 0.6654, 0.0138], ["C", 0.3349, 0.9998, 0.0131], ["C", 0.1657, 0.1653, 0.0129], ["C", 0.3335, 0.4994, 0.0143], ["C", 0.5012, 0.8318, 0.0138], ["C", 0.5007, 0.3324, 0.0132], ["C", 0.6648, 0.6648, 0.0132], ["C", 0.8339, 0.9993, 0.0124], ["C", 0.6665, 0.1659, 0.0139], ["C", 0.8333, 0.5, 0.0134], ["C", 0.9993, 0.8314, 0.0142], ["C", 0.999, 0.3315, 0.013], ["Si", 0.1661, 0.6663, 0.056], ["Si", 0.334, 0.0003, 0.0556], ["Si", 0.1662, 0.1662, 0.0557], ["Si", 0.3336, 0.5, 0.0561], ["Si", 0.5005, 0.8329, 0.0559], ["Si", 0.5002, 0.3329, 0.0556], ["Si", 0.6659, 0.6663, 0.0556], ["Si", 0.8334, 0.9999, 0.0555], ["Si", 0.6664, 0.1665, 0.0558], ["Si", 0.8335, 0.5002, 0.0558], ["Si", 0.9997, 0.8328, 0.056], ["Si", 0.9996, 0.3327, 0.0558], ["C", 0.1667, 0.5, 0.07], ["C", 0.3333, 0.8333, 0.07], ["C", 0.1667, 1.0, 0.07], ["C", 0.3333, 0.3333, 0.07], ["C", 0.5, 0.6667, 0.07], ["C", 0.5, 0.1667, 0.07], ["C", 0.6667, 0.5, 0.07], ["C", 0.8333, 0.8333, 0.07], ["C", 0.6667, 1.0, 0.07], ["C", 0.8333, 0.3333, 0.07], ["C", 0.0, 0.6667, 0.07], ["C", 0.0, 0.1667, 0.07], ["Si", 0.1667, 0.5, 0.1122], ["Si", 0.3333, 0.8333, 0.1122], ["Si", 0.1667, 1.0, 0.1122], ["Si", 0.3333, 0.3333, 0.1122], ["Si", 0.5, 0.6667, 0.1122], ["Si", 0.5, 0.1667, 0.1122], ["Si", 0.6667, 0.5, 0.1122], ["Si", 0.8333, 0.8333, 0.1122], ["Si", 0.6667, 1.0, 0.1122], ["Si", 0.8333, 0.3333, 0.1122], ["Si", 0.0, 0.6667, 0.1122], ["Si", 0.0, 0.1667, 0.1122], ["C", 0.1667, 0.6667, 0.1263], ["C", 0.3333, 0.0, 0.1263], ["C", 0.1667, 0.1667, 0.1263], ["C", 0.3333, 0.5, 0.1263], ["C", 0.5, 0.8333, 0.1263], ["C", 0.5, 0.3333, 0.1263], ["C", 0.6667, 0.6667, 0.1263], ["C", 0.8333, 0.0, 0.1263], ["C", 0.6667, 0.1667, 0.1263], ["C", 0.8333, 0.5, 0.1263], ["C", 0.0, 0.8333, 0.1263], ["C", 0.0, 0.3333, 0.1263], ["Si", 0.1667, 0.6667, 0.1683], ["Si", 0.3333, 0.0, 0.1683], ["Si", 0.1667, 0.1667, 0.1683], ["Si", 0.3333, 0.5, 0.1683], ["Si", 0.5, 0.8333, 0.1683], ["Si", 0.5, 0.3333, 0.1683], ["Si", 0.6667, 0.6667, 0.1683], ["Si", 0.8333, 0.0, 0.1683], ["Si", 0.6667, 0.1667, 0.1683], ["Si", 0.8333, 0.5, 0.1683], ["Si", 0.0, 0.8333, 0.1683], ["Si", 0.0, 0.3333, 0.1683], ["C", 1.0, 0.5, 0.1822], ["C", 0.1667, 0.8333, 0.1822], ["C", 0.0, 0.0, 0.1822], ["C", 0.1667, 0.3333, 0.1822], ["C", 0.3333, 0.6667, 0.1822], ["C", 0.3333, 0.1667, 0.1822], ["C", 0.5, 0.5, 0.1822], ["C", 0.6667, 0.8333, 0.1822], ["C", 0.5, 1.0, 0.1822], ["C", 0.6667, 0.3333, 0.1822], ["C", 0.8333, 0.6667, 0.1822], ["C", 0.8333, 0.1667, 0.1822], ["Si", 1.0, 0.5, 0.2244], ["Si", 0.1667, 0.8333, 0.2244], ["Si", 0.0, 0.0, 0.2244], ["Si", 0.1667, 0.3333, 0.2244], ["Si", 0.3333, 0.6667, 0.2244], ["Si", 0.3333, 0.1667, 0.2244], ["Si", 0.5, 0.5, 0.2244], ["Si", 0.6667, 0.8333, 0.2244], ["Si", 0.5, 1.0, 0.2244], ["Si", 0.6667, 0.3333, 0.2244], ["Si", 0.8333, 0.6667, 0.2244], ["Si", 0.8333, 0.1667, 0.2244], ["C", 0.1667, 0.6667, 0.2385], ["C", 0.3333, 0.0, 0.2385], ["C", 0.1667, 0.1667, 0.2385], ["C", 0.3333, 0.5, 0.2385], ["C", 0.5, 0.8333, 0.2385], ["C", 0.5, 0.3333, 0.2385], ["C", 0.6667, 0.6667, 0.2385], ["C", 0.8333, 0.0, 0.2385], ["C", 0.6667, 0.1667, 0.2385], ["C", 0.8333, 0.5, 0.2385], ["C", 0.0, 0.8333, 0.2385], ["C", 0.0, 0.3333, 0.2385], ["H", 0.1667, 0.6667, 0.2623], ["H", 0.3333, 0.0, 0.2623], ["H", 0.1667, 0.1667, 0.2623], ["H", 0.3333, 0.5, 0.2623], ["H", 0.5, 0.8333, 0.2623], ["H", 0.5, 0.3333, 0.2623], ["H", 0.6667, 0.6667, 0.2623], ["H", 0.8333, 0.0, 0.2623], ["H", 0.6667, 0.1667, 0.2623], ["H", 0.8333, 0.5, 0.2623], ["H", 0.0, 0.8333, 0.2623], ["H", 0.0, 0.3333, 0.2623], ["Sn", 0.0145, 0.6705, 0.8826], ["O", 0.8484, 0.6711, 0.6469], ["O", 0.6323, 0.6075, 0.7979], ["O", 0.1593, 0.8291, 0.6451], ["O", 0.217, 0.8878, 0.7617], ["Sn", 0.8817, 0.0766, 0.7355], ["Sn", 0.5716, 0.7386, 0.8711], ["O", 0.8256, 0.667, 0.9631], ["O", 0.0068, 0.8238, 0.9115], ["O", 0.0576, 0.0814, 0.7496], ["O", 0.1799, 0.3491, 0.9629], ["O", 0.5473, 0.5454, 0.8556], ["Sn", 0.2086, 0.8618, 0.8129], ["O", 0.6909, 0.685, 0.9019], ["O", 0.8555, 0.69, 0.762], ["O", 0.345, 0.9927, 0.9148], ["Sn", 0.6798, 0.7219, 0.7582], ["O", 0.7955, 0.4156, 0.8067], ["O", 0.2002, 0.0397, 0.8068], ["O", 0.7581, 0.8586, 0.7217], ["O", 0.8373, 0.6035, 0.8551], ["O", 0.6806, 0.529, 0.6987], ["O", 0.6769, 0.3427, 0.6476], ["O", 0.9987, 0.4902, 0.9625], ["O", 0.0402, 0.6757, 0.7973], ["Sn", 0.5238, 0.3736, 0.7226], ["O", 0.058, 0.1749, 0.8108], ["O", 0.8292, 0.9877, 0.9145], ["O", 0.0155, 0.0259, 0.863], ["O", 0.5436, 0.0577, 0.7622], ["O", 0.8658, 0.1573, 0.8581], ["Sn", 0.6411, 0.9769, 0.9341], ["Sn", 0.4876, 0.1514, 0.8913], ["Sn", 0.3252, 0.5772, 0.7423], ["O", 0.0184, 0.6737, 0.7043], ["Sn", 0.2085, 0.2045, 0.7781], ["O", 0.3684, 0.6253, 0.8444], ["Sn", 0.8224, 0.3362, 0.9355], ["O", 0.1922, 0.3207, 0.8628], ["O", 0.0107, 0.4781, 0.8554], ["Sn", 0.3448, 0.3423, 0.9353], ["O", 0.5136, 0.0085, 0.6489], ["Sn", 0.8347, 0.529, 0.6759], ["O", 0.1859, 0.4805, 0.6998], ["O", 0.3242, 0.1684, 0.9625], ["Sn", 0.8321, 0.8118, 0.9349], ["O", 0.6763, 0.8365, 0.9616], ["O", 0.7624, 0.9409, 0.7786], ["Sn", 0.8349, 0.6292, 0.8091], ["Sn", 0.375, 0.0334, 0.7351], ["Sn", 0.4303, 0.5144, 0.8141], ["O", 0.5103, 0.9907, 0.9633], ["Sn", 0.0459, 0.6955, 0.7511], ["O", 0.5248, 0.8431, 0.9005], ["Sn", 0.7214, 0.2611, 0.7715], ["O", 0.6959, 0.0504, 0.7024], ["O", 0.0079, 0.1684, 0.6969], ["O", 0.3672, 0.2098, 0.751], ["O", 0.1663, 0.6295, 0.9024], ["O", 0.1649, 0.3361, 0.6477], ["Sn", 0.1979, 0.5031, 0.8717], ["O", 0.3599, 0.3068, 0.8144], ["Sn", 0.8783, 0.9986, 0.8252], ["O", 0.4987, 0.3397, 0.9076], ["Sn", 0.9981, 0.1595, 0.8929], ["O", 0.4908, 0.7392, 0.7693], ["Sn", 0.0036, 0.3377, 0.6766], ["O", 0.331, 0.6686, 0.9642], ["O", 0.3595, 0.1145, 0.8577], ["O", 0.6671, 0.158, 0.9118], ["O", 0.9968, 0.4983, 0.6487], ["O", 0.5047, 0.536, 0.7422], ["Sn", 0.6207, 0.8518, 0.6886], ["O", 0.3375, 0.3329, 0.6967], ["O", 0.6767, 0.3362, 0.9629], ["O", 0.1658, 0.8327, 0.9639], ["O", 0.0025, 0.9792, 0.9618], ["O", 0.5165, 0.1878, 0.7049], ["O", 0.3103, 0.4903, 0.9108], ["O", 0.1565, 0.8059, 0.8548], ["O", 0.6589, 0.8717, 0.8353], ["O", 0.1584, 0.5963, 0.7523], ["O", 0.8339, 0.1879, 0.6483], ["Sn", 0.6692, 0.4949, 0.8835], ["O", 0.4983, 0.5072, 0.6465], ["Sn", 0.6513, 0.1755, 0.6748], ["O", 0.4892, 0.4896, 0.9626], ["O", 0.8186, 0.1656, 0.9617], ["Sn", 0.8187, 0.3049, 0.8418], ["O", 0.3281, 0.1679, 0.6473], ["O", 0.6746, 0.3919, 0.7521], ["O", 0.6722, 0.8329, 0.6487], ["O", 0.903, 0.8315, 0.8191], ["O", 0.1754, 0.1621, 0.9149], ["Sn", 0.1802, 0.9832, 0.9358], ["Sn", 0.2128, 0.1573, 0.8439], ["O", 0.8777, 0.2442, 0.752], ["Sn", 0.177, 0.1392, 0.6775], ["O", 0.8407, 0.5027, 0.9082], ["Sn", 0.179, 0.522, 0.9393], ["O", 0.2067, 0.9942, 0.7017], ["O", 0.6554, 0.3051, 0.8648], ["O", 0.0187, 0.015, 0.6486], ["O", 0.3744, 0.8699, 0.7098], ["O", 0.8352, 0.3512, 0.6946], ["O", 0.3267, 0.6577, 0.6477], ["O", 0.0011, 0.3355, 0.9136], ["Sn", 0.2077, 0.8175, 0.6846], ["O", 0.7147, 0.1443, 0.8093], ["Sn", 0.5702, 0.9297, 0.7944], ["Sn", 0.349, 0.506, 0.6719], ["O", 0.2789, 0.4357, 0.778], ["O", 0.3983, 0.8807, 0.8169], ["O", 0.4561, 0.6704, 0.702]]}, "definitions": "The barrier for holes is the channel's valence edge less the insulator's, and that for electrons is the insulator's conduction edge less the channel's. By our own rule, the glass's valence edge passes over one filled level for every 20 anions, which in oxides usually puts it 0.2 to 0.7 eV under the highest, and with nitrogen can put it further. Its conduction edge passes over up to as many empty levels that are spread over fewer than ten atoms.", "run_times": ["r²SCAN and HSE06 on the channel's crystal (8 atoms): 8 s on 16 vCPUs (Intel Xeon).", "melt, quench and vibrations of the glass with PET-MAD, 6 runs (111 atoms): 838 to 2,584 s each on 4 vCPUs (AMD EPYC, Intel Xeon).", "r²SCAN relaxation of the glass in the DFT code, 6 runs (111 atoms): 96 to 337 s each on 16 vCPUs (AMD EPYC).", "levels of the glass in the DFT code, once with HSE06 and twice with dielectric-dependent PBE0, 6 runs (111 atoms): 281 to 1,157 s each on 16 vCPUs (AMD EPYC, Intel Xeon).", "melt and quench of the insulator on the channel with PET-MAD, 10 runs (282 atoms): 877 to 2,039 s each on 16 vCPUs (AMD EPYC, Intel Xeon).", "r²SCAN relaxation of the stack in the DFT code, 10 runs (378 atoms): 220 to 1,164 s each on 16 vCPUs (AMD EPYC, Intel Xeon)."]}